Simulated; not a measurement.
{"material": "amorphous SiO₂/largely crystalline HfO₂ with an oxide layer of 50% Ac and 50% Sn", "family": "dipole layers between amorphous silica and largely crystalline hafnia", "design": {"dopant": "Ac", "codopant": "Sn", "share": 50}, "added_cations_1e14_per_cm2": {"Ac": 3.63, "Sn": 3.63}, "method": "Learned potentials made this structure. NEP89 quenched the two films, and PET-MAD relaxed them, and then, with every mass set to 25 u, melted the middle of the stack at 5000 K, held it at 3200 K for 4.5 ps, cooled it to 1400 K in 9 ps and then to 100 K, and relaxed it. r²SCAN at 500 eV (PAW, Γ point, dipole correction) then relaxed it for up to 12 steps, towards 0.12 eV/Å. Atoms tagged 0 stayed where the potentials put them, and those tagged 2 moved as one body. The undoped stacks' and crystalline oxides' values were calculated beforehand in the DFT code, with the same PAW files. A threshold shift is the vacuum step of a blank, which is the same stack with a layer of HfO₂, less this stack's.", "check_against_measurements": "This method missed its check: for six elements, differences between mean shifts were 0.32 V off, where 0.25 was allowed and predicting no change gives 0.44. That supports a large change's direction, and not its size. The other quantities are unchecked. No measured shift was compared for Ac. No measured shift was compared for Sn.", "limits": "There is no silicon channel, gate metal or fixed charge, and the layer was put at the interface by hand. The potentials have no explicit long-range electrostatics. PET-MAD's energies favour large dipoles more than r²SCAN's do, so it probably exaggerates differences between layers. The slab's free faces can set its gap. The melt's height is fixed by an assumed volume for each oxide, which the added thickness mostly repeats.", "note": "This is one small glass. Its step scatters from glass to glass by 0.6 to 1.2 V, depending on the layer, so only the mean of many is a prediction. A state's shares are as the DFT code divides it among the atoms, and another division would give other shares.", "zero_of_the_shifts": "The blank only adds HfO₂ to HfO₂, which should shift nothing, yet its vacuum step lies 0.26 ± 0.05 V from that of the stack with no layer, for an unknown cause. So the zero of these shifts is unsure by about that much, and those from the blank were mostly more negative than the measured ones.", "threshold_shift_of_all_cells_V": {"mean": -0.503, "standard_error": 0.077, "cells": 111, "mean_from_the_stack_with_no_layer": -0.244}, "r2SCAN": {"vacuum_step_hafnia_less_silica_eV": -1.416, "slab_gap_eV": 3.188, "highest_filled_state_shares": {"Si": 0.02, "O": 0.95, "Hf": 0.0, "Sn": 0.01, "Ac": 0.01}, "lowest_empty_state_shares": {"Si": 0.01, "O": 0.59, "Hf": 0.09, "Sn": 0.29, "Ac": 0.01}, "threshold_shift_V": -0.889, "largest_force_left_eV_per_angstrom": 0.109, "dopants": {"Ac": {"effective_coordination_number": 5.82, "oxygen_bond_angstrom": 2.555, "share_of_its_oxygens_on_Si": 0.59, "share_of_its_oxygens_on_Hf": 0.41}, "Sn": {"effective_coordination_number": 5.42, "oxygen_bond_angstrom": 2.051, "share_of_its_oxygens_on_Si": 0.22, "share_of_its_oxygens_on_Hf": 0.61}}, "Si_O_Si_bridges": 41, "oxygens_on_one_Si": 14, "O_O_bonds": 0}, "structure_from_the_learned_potentials": {"cell_angstrom": [10.5, 10.5, 30.0], "elements": "Si O Si Si Si O O Si O O Si O O O O O Si O Si O O O O Si O Si Si O O O O Si O O O Si Si Si O O O Si Si Si Si O Si O O O O O O Si O O Si O O O O O O O O O Si O O Si O O Hf Hf O O O O Hf O Hf O O O O O O O Hf O O O O Hf Hf O O O Hf Hf O O Hf Hf O O O Hf O O O O O O O Hf Hf O Hf O O O O O O O O Hf O Hf O Hf Hf O O Hf O Hf O Hf O Hf Hf O Sn O O O Sn O O O O O Sn Sn Ac O O Ac O O O Ac O Ac", "tags": "0001010000011000011101010110001101000011101101101010110000110100111010112122212111221112112122221221222122112211222122111122111212112112212211111111111111111111111111", "positions_angstrom": [[4.517, 4.554, 6.425], [3.075, 4.313, 7.118], [4.161, 9.939, 6.442], [3.777, 6.998, 14.744], [8.043, 7.101, 6.508], [4.219, 0.547, 10.473], [4.951, 3.144, 5.768], [3.866, 0.668, 8.923], [1.1, 3.578, 8.785], [8.564, 9.489, 8.873], [5.426, 1.963, 6.785], [0.102, 1.866, 14.63], [2.758, 1.475, 15.742], [9.339, 2.092, 8.513], [1.422, 2.11, 6.678], [8.844, 5.83, 5.911], [1.598, 0.598, 7.258], [5.307, 6.788, 15.369], [3.297, 1.807, 14.21], [8.072, 7.851, 11.033], [9.036, 8.365, 6.57], [3.984, 5.221, 11.898], [6.899, 2.22, 7.351], [7.916, 6.768, 12.222], [2.257, 0.732, 8.737], [5.472, 5.052, 11.158], [7.717, 9.203, 10.215], [7.51, 6.721, 8.005], [4.508, 1.939, 8.139], [8.569, 0.456, 6.616], [0.198, 0.196, 12.17], [9.14, 0.205, 12.507], [5.689, 4.797, 7.532], [2.908, 5.743, 14.224], [2.621, 10.382, 6.222], [6.006, 6.187, 8.304], [9.541, 4.578, 6.626], [8.461, 1.982, 7.132], [4.225, 8.011, 13.595], [5.458, 6.071, 9.834], [8.188, 10.434, 11.232], [9.264, 9.726, 7.406], [2.769, 4.741, 12.916], [9.886, 9.279, 15.032], [1.624, 3.633, 7.232], [6.187, 9.244, 9.904], [9.269, 2.604, 14.127], [5.227, 0.574, 5.97], [5.789, 3.547, 10.883], [0.638, 4.596, 6.367], [1.332, 4.951, 12.173], [5.017, 7.252, 7.583], [9.646, 10.42, 16.192], [1.501, 10.027, 12.926], [9.304, 4.631, 8.26], [4.519, 5.859, 5.434], [5.155, 7.275, 5.957], [0.322, 10.137, 7.451], [8.859, 9.725, 13.804], [2.618, 0.665, 13.254], [6.736, 7.377, 5.573], [9.63, 7.843, 15.704], [4.384, 8.617, 5.535], [4.37, 9.854, 8.081], [0.901, 9.507, 14.42], [9.882, 3.74, 10.736], [10.225, 4.66, 12.061], [8.979, 3.137, 6.11], [2.122, 8.928, 11.985], [10.008, 3.449, 9.145], [2.846, 3.253, 13.528], [9.34, 6.005, 12.064], [3.766, 2.957, 23.046], [0.388, 3.824, 19.041], [9.01, 1.546, 22.561], [3.768, 1.585, 24.52], [2.019, 4.075, 22.744], [0.397, 0.169, 20.39], [0.268, 2.961, 23.041], [2.284, 2.607, 18.911], [7.185, 9.001, 19.063], [0.162, 2.66, 20.695], [5.515, 1.547, 22.56], [3.764, 6.845, 24.491], [8.564, 1.678, 12.921], [7.189, 0.097, 20.686], [7.201, 7.913, 20.74], [2.022, 9.332, 22.732], [5.388, 6.623, 20.501], [3.69, 0.222, 19.945], [7.267, 4.406, 24.565], [0.368, 5.384, 20.722], [3.763, 4.403, 24.566], [0.27, 8.215, 23.012], [5.515, 5.553, 24.13], [9.015, 4.072, 22.749], [9.442, 7.485, 18.772], [3.773, 9.641, 24.55], [9.02, 0.291, 24.138], [0.821, 1.234, 16.377], [5.515, 4.073, 22.754], [0.269, 4.405, 24.559], [7.27, 8.212, 23.016], [5.502, 1.239, 20.346], [0.266, 6.845, 24.484], [5.512, 6.8, 22.538], [3.745, 7.858, 20.939], [9.162, 6.361, 20.501], [5.524, 9.33, 22.735], [2.019, 6.805, 22.534], [9.125, 4.883, 18.911], [5.184, 7.733, 18.694], [7.264, 1.587, 24.522], [0.271, 9.643, 24.55], [0.269, 1.586, 24.511], [0.274, 9.135, 19.083], [3.771, 8.213, 23.014], [7.264, 6.845, 24.493], [7.288, 3.939, 19.259], [3.748, 5.356, 20.637], [7.379, 5.119, 17.087], [5.943, 10.49, 18.513], [9.011, 6.802, 22.535], [7.274, 9.642, 24.556], [7.229, 2.681, 20.911], [3.847, 2.626, 20.935], [2.0, 5.101, 18.901], [2.018, 5.553, 24.123], [0.34, 7.987, 20.852], [7.264, 2.959, 23.047], [1.909, 7.727, 18.658], [8.981, 6.462, 17.052], [9.016, 5.553, 24.125], [8.92, 10.058, 18.875], [7.36, 5.406, 20.684], [5.522, 0.291, 24.139], [2.023, 1.549, 22.559], [8.889, 1.164, 20.385], [9.019, 9.33, 22.733], [2.022, 0.291, 24.136], [5.917, 9.756, 15.8], [2.119, 1.341, 20.461], [2.072, 6.604, 20.482], [1.417, 10.284, 17.809], [3.844, 3.941, 19.143], [8.347, 2.207, 18.742], [7.324, 7.741, 17.387], [7.623, 7.397, 13.691], [5.75, 6.292, 17.258], [5.871, 9.678, 12.606], [5.606, 5.156, 19.005], [0.13, 2.661, 17.447], [2.926, 7.663, 15.991], [8.119, 2.737, 15.218], [2.112, 6.252, 17.199], [6.148, 8.616, 14.227], [5.937, 1.487, 12.0], [5.48, 2.656, 18.82], [9.726, 3.959, 13.412], [7.438, 1.104, 16.644], [3.88, 5.241, 17.223], [6.614, 5.795, 12.04], [4.894, 1.763, 14.11], [4.272, 8.586, 11.092], [0.316, 5.596, 16.878], [3.816, 9.698, 17.563]]}, "structure_after_r2SCAN": {"cell_angstrom": [10.5, 10.5, 30.0], "elements": "Si O Si Si Si O O Si O O Si O O O O O Si O Si O O O O Si O Si Si O O O O Si O O O Si Si Si O O O Si Si Si Si O Si O O O O O O Si O O Si O O O O O O O O O Si O O Si O O Hf Hf O O O O Hf O Hf O O O O O O O Hf O O O O Hf Hf O O O Hf Hf O O Hf Hf O O O Hf O O O O O O O Hf Hf O Hf O O O O O O O O Hf O Hf O Hf Hf O O Hf O Hf O Hf O Hf Hf O Sn O O O Sn O O O O O Sn Sn Ac O O Ac O O O Ac O Ac", "tags": "0001010000011000011101010110001101000011101101101010110000110100111010112122212111221112112122221221222122112211222122111122111212112112212211111111111111111111111111", "positions_angstrom": [[4.517, 4.554, 6.425], [3.075, 4.313, 7.118], [4.161, 9.939, 6.442], [4.066, 6.783, 14.566], [8.043, 7.101, 6.508], [4.162, 0.559, 10.48], [4.951, 3.144, 5.768], [3.866, 0.668, 8.923], [1.1, 3.578, 8.785], [8.564, 9.489, 8.873], [5.426, 1.963, 6.785], [0.476, 2.025, 14.498], [3.038, 1.428, 15.708], [9.339, 2.092, 8.513], [1.422, 2.11, 6.678], [8.844, 5.83, 5.911], [1.598, 0.598, 7.258], [5.595, 6.562, 15.187], [3.671, 1.695, 14.216], [7.922, 7.815, 10.918], [9.036, 8.365, 6.57], [4.187, 5.067, 11.836], [6.899, 2.22, 7.351], [8.094, 6.68, 12.075], [2.257, 0.732, 8.737], [5.654, 4.95, 11.073], [7.825, 9.302, 10.272], [7.51, 6.721, 8.005], [4.508, 1.939, 8.139], [8.569, 0.456, 6.616], [0.553, 0.256, 12.231], [9.483, 0.196, 12.528], [5.689, 4.797, 7.532], [3.131, 5.54, 14.143], [2.621, 10.382, 6.222], [6.006, 6.187, 8.304], [9.541, 4.578, 6.626], [8.461, 1.982, 7.132], [4.544, 7.726, 13.373], [5.528, 6.097, 9.848], [8.575, 10.392, 11.241], [9.264, 9.726, 7.406], [2.984, 4.551, 12.831], [10.111, 9.283, 15.011], [1.624, 3.633, 7.232], [6.346, 9.802, 10.054], [9.555, 2.655, 14.105], [5.227, 0.574, 5.97], [5.966, 3.476, 10.652], [0.638, 4.596, 6.367], [1.522, 4.772, 12.118], [5.017, 7.252, 7.583], [9.77, 10.496, 16.042], [1.805, 9.996, 12.987], [9.304, 4.631, 8.26], [4.519, 5.859, 5.434], [5.155, 7.275, 5.957], [0.322, 10.137, 7.451], [9.177, 9.583, 13.686], [3.068, 0.484, 13.286], [6.736, 7.377, 5.573], [9.914, 7.835, 15.66], [4.384, 8.617, 5.535], [4.37, 9.854, 8.081], [1.171, 9.603, 14.507], [9.924, 3.691, 10.735], [10.386, 4.658, 11.989], [8.979, 3.137, 6.11], [2.298, 8.801, 12.083], [10.008, 3.449, 9.145], [3.192, 3.064, 13.401], [9.593, 6.071, 11.83], [4.056, 2.835, 22.824], [0.695, 3.71, 18.9], [9.3, 1.424, 22.339], [4.058, 1.462, 24.298], [2.309, 3.952, 22.522], [0.697, 0.049, 20.191], [0.558, 2.838, 22.819], [2.576, 2.531, 18.753], [7.429, 8.925, 18.824], [0.442, 2.534, 20.521], [5.805, 1.424, 22.338], [4.054, 6.722, 24.269], [8.841, 1.625, 12.985], [7.445, -0.014, 20.476], [7.468, 7.81, 20.503], [2.311, 9.209, 22.51], [5.69, 6.508, 20.288], [3.964, 0.108, 19.784], [7.557, 4.283, 24.342], [0.664, 5.271, 20.546], [4.053, 4.28, 24.344], [0.56, 8.092, 22.79], [5.805, 5.43, 23.908], [9.305, 3.95, 22.527], [9.811, 7.314, 18.54], [4.063, 9.518, 24.328], [9.31, 0.168, 23.916], [1.023, 1.172, 16.216], [5.805, 3.95, 22.532], [0.559, 4.283, 24.337], [7.56, 8.089, 22.794], [5.791, 1.143, 20.099], [0.556, 6.722, 24.262], [5.802, 6.677, 22.316], [4.036, 7.737, 20.726], [9.467, 6.249, 20.277], [5.814, 9.207, 22.513], [2.309, 6.682, 22.312], [9.444, 4.772, 18.686], [5.452, 7.593, 18.483], [7.554, 1.464, 24.3], [0.561, 9.52, 24.328], [0.559, 1.464, 24.289], [0.542, 9.024, 18.872], [4.061, 8.09, 22.792], [7.554, 6.723, 24.271], [7.608, 3.832, 19.013], [4.014, 5.247, 20.414], [7.635, 4.952, 16.939], [6.172, 10.397, 18.316], [9.301, 6.679, 22.313], [7.563, 9.519, 24.333], [7.484, 2.578, 20.692], [4.168, 2.531, 20.713], [2.256, 5.019, 18.683], [2.308, 5.43, 23.901], [0.633, 7.871, 20.646], [7.554, 2.836, 22.825], [2.215, 7.618, 18.418], [9.289, 6.3, 16.861], [9.306, 5.43, 23.903], [9.201, 9.873, 18.75], [7.679, 5.292, 20.458], [5.812, 0.168, 23.917], [2.313, 1.426, 22.337], [9.151, 1.032, 20.132], [9.309, 9.207, 22.511], [2.312, 0.168, 23.914], [6.057, 9.514, 15.708], [2.395, 1.212, 20.257], [2.36, 6.505, 20.257], [1.638, 10.202, 17.631], [4.135, 3.836, 18.925], [8.558, 2.056, 18.519], [7.621, 7.554, 17.234], [7.874, 7.256, 13.572], [6.041, 6.154, 17.089], [6.104, 9.631, 12.618], [5.89, 5.018, 18.844], [0.413, 2.577, 17.34], [3.241, 7.511, 15.787], [8.49, 2.802, 15.261], [2.388, 6.118, 16.971], [6.39, 8.445, 14.116], [6.189, 1.364, 11.75], [5.748, 2.545, 18.507], [9.788, 4.059, 13.344], [7.112, 1.282, 16.252], [4.163, 5.098, 17.048], [6.885, 5.591, 11.926], [5.289, 1.703, 14.23], [4.403, 8.597, 11.028], [0.617, 5.497, 16.541], [4.008, 9.5, 17.41]]}, "run_times": ["melt and quench of 2 cells with the learned potential PET-MAD, 64 runs (166 atoms): 2,729 to 7,114 s each on 4 vCPUs (AMD EPYC, Intel Xeon).", "r²SCAN relaxation, 127 runs (166 atoms): 375 to 3,554 s each on 16 vCPUs (AMD EPYC, Intel Xeon).", "HSE06 single point, 3 runs (166 atoms): 745 to 1,917 s each on 16 vCPUs (AMD EPYC, Intel Xeon)."]}